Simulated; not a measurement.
{"formula": "La4Ti3O12", "space_group": "R-3", "property": "phonon spectrum", "method": {"name": "harmonic phonons by finite displacements in r²SCAN", "program": "The DFT code for the forces and phonopy 4.13 for the interpolation, with our own scripts for the force constants and sums", "known_error": "In our tests of r²SCAN on insulators without moments, the highest optical frequency at Γ, without any longitudinal shift, was typically 1.3% from the measured one (91 crystals) and the entropy at 298 K 1.2% (62), with nine in ten within about 6 and 4%, but one soft polar mode was 30% too low."}, "notes": ["The force constants are from frozen waves at 4 distinct wavevectors, on a superlattice that is at least 11 Å across.", "The LO–TO splitting is from Born charges and ε∞ found by perturbation theory with r²SCAN.", "The sums over the modes are given whether or not the crystal survives to each temperature, and leave out anharmonicity and thermal expansion.", "An instability between the calculated wavevectors could be missed, as could a weak one to a uniform strain.", "The Debye temperature is that of a Debye spectrum with the same mean frequency, and can lie far from the usual one, which rests on the sound waves.", "The dispersion's lines are in the reciprocal axes of the conventional cell, and run from Γ up to the wave that doubles the primitive cell. A point with * is interpolated, which is least sure for the lowest branches, and can make a real mode imaginary. At ζ = 0 the longitudinal modes have their shift for that direction.", "Wavevectors q are in the reciprocal axes of the conventional cell.", "The remaining notes are on the crystal's structure and ground state.", "In a wide-gap oxide of Ti, V, Nb, Ta, Mo or W, the gap in r²SCAN is typically 0 to 15% below the measured edge of absorption, by our tests."], "structure": {"cell": {"a": 5.562, "c": 26.213}, "sites": [["La", "6c", 0, 0, 0.134], ["La", "6c", 0, 0, 0.2877], ["Ti", "3a", 0, 0, 0], ["Ti", "6c", 0, 0, 0.4245], ["O", "18f", -0.001, 0.4408, 0.2921], ["O", "18f", 0.0057, 0.5698, 0.8778]], "relaxed_in": "r²SCAN", "starting_structure": "a measured one from the Crystallography Open Database"}, "values": {"has_imaginary_modes": false, "highest_frequency_cm-1": 756, "optical_frequencies_at_gamma_cm-1": [86, 86, 94, 94, 108, 110, 125, 133, 133, 134, 145, 145, 163, 163, 204, 204, 232, 232, 236, 252, 252, 268, 276, 276, 298, 307, 307, 316, 329, 332, 352, 352, 367, 367, 378, 418, 427, 427, 445, 450, 450, 482, 513, 513, 519, 526, 526, 535, 535, 549, 549, 695, 741, 756], "frequencies_at_zone_boundary_cm-1": {"q = (1/2, 0, 1/2)": [47, 70, 83, 86, 93, 95, 97, 105, 105, 121, 127, 136, 156, 159, 177, 181, 198, 216, 223, 226, 238, 249, 260, 262, 272, 284, 292, 306, 307, 312, 323, 328, 338, 339, 366, 371, 374, 383, 399, 416, 440, 448, 453, 476, 483, 503, 513, 515, 522, 535, 553, 562, 628, 682, 722, 732, 739], "q = (0, 0, 3/2)": [55, 55, 67, 67, 85, 85, 94, 104, 116, 134, 134, 135, 150, 150, 157, 157, 164, 214, 214, 222, 222, 238, 249, 249, 276, 282, 283, 283, 299, 299, 330, 348, 352, 352, 374, 381, 381, 413, 419, 419, 429, 454, 454, 467, 471, 511, 511, 524, 524, 542, 542, 544, 544, 670, 712, 734, 756], "q = (0, 1/2, 1)": [58, 69, 82, 90, 91, 96, 106, 106, 112, 112, 123, 129, 147, 164, 173, 183, 186, 224, 226, 234, 241, 243, 252, 272, 275, 284, 291, 297, 303, 309, 323, 332, 336, 353, 355, 364, 373, 392, 394, 421, 442, 451, 473, 474, 491, 493, 507, 512, 521, 535, 551, 558, 622, 697, 708, 734, 735]}, "dispersion_cm-1": {"(ζ, 0, 0)": {"ζ = 0": [0, 0, 0, 86, 86, 94, 104, 108, 110, 125, 133, 133, 134, 145, 163, 163, 170, 204, 228, 232, 232, 236, 252, 268, 276, 276, 294, 298, 307, 316, 329, 332, 352, 352, 364, 367, 378, 418, 423, 427, 445, 450, 450, 457, 482, 513, 513, 519, 526, 535, 535, 539, 549, 695, 724, 741, 756], "ζ = 3/4*": [52, 55, 63, 93, 96, 98, 108, 114, 115, 124, 128, 139, 145, 155, 158, 164, 198, 202, 217, 222, 235, 240, 252, 260, 267, 281, 287, 294, 303, 318, 329, 337, 340, 344, 368, 372, 382, 385, 412, 428, 437, 445, 454, 485, 498, 503, 507, 509, 523, 534, 545, 549, 588, 695, 714, 730, 751], "ζ = 3/2": [58, 69, 82, 90, 91, 96, 106, 106, 112, 112, 123, 129, 147, 164, 173, 183, 186, 224, 226, 234, 241, 243, 252, 272, 275, 284, 291, 297, 303, 309, 323, 332, 336, 353, 355, 364, 373, 392, 394, 421, 442, 451, 473, 474, 491, 493, 507, 512, 521, 535, 551, 558, 622, 697, 708, 734, 735]}, "(ζ, ζ, 0)": {"ζ = 0": [0, 0, 0, 86, 86, 94, 104, 108, 110, 125, 133, 133, 134, 145, 163, 163, 170, 204, 228, 232, 232, 236, 252, 268, 276, 276, 294, 298, 307, 316, 329, 332, 352, 352, 364, 367, 378, 418, 423, 427, 445, 450, 450, 457, 482, 513, 513, 519, 526, 535, 535, 539, 549, 695, 724, 741, 756], "ζ = 1/3*": [60, 61, 69, 89, 93, 96, 101, 105, 110, 112, 124, 136, 155, 167, 180, 186, 203, 209, 237, 238, 250, 253, 259, 264, 270, 283, 288, 294, 294, 317, 320, 331, 338, 342, 362, 371, 379, 396, 401, 404, 441, 444, 457, 482, 483, 488, 508, 508, 524, 525, 560, 566, 665, 666, 721, 727, 730], "ζ = 1/2": [58, 69, 82, 90, 91, 96, 106, 106, 112, 112, 123, 129, 147, 164, 173, 183, 186, 224, 226, 234, 241, 243, 252, 272, 275, 284, 291, 297, 303, 309, 323, 332, 336, 353, 355, 364, 373, 392, 394, 421, 442, 451, 473, 474, 491, 493, 507, 512, 521, 535, 551, 558, 622, 697, 708, 734, 735]}, "(0, 0, ζ)": {"ζ = 0": [0, 0, 0, 86, 86, 94, 94, 110, 125, 132, 133, 133, 145, 145, 163, 163, 182, 204, 204, 232, 232, 236, 252, 252, 268, 276, 276, 307, 307, 316, 323, 329, 352, 352, 367, 367, 371, 418, 427, 427, 436, 450, 450, 452, 482, 513, 513, 526, 526, 535, 535, 549, 549, 678, 695, 743, 756], "ζ = 3/4*": [30, 30, 57, 82, 82, 89, 89, 108, 122, 134, 134, 134, 147, 147, 160, 160, 175, 209, 209, 227, 227, 238, 252, 252, 267, 277, 277, 300, 304, 304, 326, 341, 351, 351, 373, 375, 375, 414, 423, 423, 433, 452, 452, 457, 479, 512, 512, 525, 525, 538, 538, 547, 547, 673, 704, 739, 756], "ζ = 3/2": [55, 55, 67, 67, 85, 85, 94, 104, 116, 134, 134, 135, 150, 150, 157, 157, 164, 214, 214, 222, 222, 238, 249, 249, 276, 282, 283, 283, 299, 299, 330, 348, 352, 352, 374, 381, 381, 413, 419, 419, 429, 454, 454, 467, 471, 511, 511, 524, 524, 542, 542, 544, 544, 670, 712, 734, 756]}}, "density_of_states": {"bin_width_cm-1": 40, "percent_of_modes": [0, 5, 11, 8, 5, 7, 8, 8, 8, 7, 4, 5, 8, 6, 1, 1, 0, 3, 4]}, "mean_frequency_cm-1": 326, "mean_frequency_by_element_cm-1": {"La": 125, "Ti": 323, "O": 394}, "debye_temperature_of_the_mean_frequency_K": 626, "widest_gap_cm-1": 0, "zero_point_energy_meV_per_atom": 60.6, "vibrational_free_energy_meV_per_atom": {"50 K": 60, "100 K": 59, "200 K": 48, "298 K": 30, "600 K": -63, "1000 K": -243}, "vibrational_entropy_J_per_K_mol_atoms": {"50 K": 1.7, "100 K": 5.7, "200 K": 14.2, "298 K": 21.4, "600 K": 36.8, "1000 K": 49.0}, "isochoric_heat_capacity_J_per_K_mol_atoms": {"50 K": 3.5, "100 K": 8.7, "200 K": 16.1, "298 K": 19.8, "600 K": 23.4, "1000 K": 24.4}, "isochoric_specific_heat_at_298_K_J_per_g_K": 0.422, "mean_on_site_force_constant_N_per_m": {"La": 175, "Ti": 357, "O": 173}, "rms_displacement_along_one_axis_at_298_K_Å": {"La": 0.078, "Ti": 0.062, "O": 0.09}, "rms_displacement_along_one_axis_at_0_K_Å": {"La": 0.035, "Ti": 0.038, "O": 0.059}, "rms_displacement_by_axis_at_298_K_Å": {"La": {"c": 0.081, "perpendicular to c": 0.076}, "Ti": {"c": 0.063, "perpendicular to c": 0.062}, "O": {"c": 0.094, "perpendicular to c": 0.087}}}, "ground_state": {"method": "r²SCAN", "program": "dft", "energy_above_hull_meV_per_atom": 9, "magnetic_order": "none"}, "notes_on_the_results": {"notes": ["The optical frequencies at Γ are without the shift of the longitudinal modes, which takes none above the highest.", "The zone's boundary is listed only where a wave doubles the cell. The softest mode there has 71% of its kinetic energy on La and 27% on O.", "The spectrum has no gap wider than 6 cm⁻¹."]}, "run_times": {"this_property": ["r²SCAN single point (19 atoms, 128 k-points): 17 s on 4 vCPUs (AMD EPYC).", "r²SCAN single point, 90 runs: from 11 s (19 atoms, 128 k-points) to 50 s (38 atoms, 64 k-points) on 16 vCPUs (AMD EPYC), summing to 50 min.", "r²SCAN DFPT permittivity and Born charges with their ground state (19 atoms, 49 k-points, further k-points of its own for the field's response): 12 s on 16 vCPUs (AMD EPYC).", "phonopy, phonon spectrum and thermal properties from given force constants (19 atoms): 26 s on 4 vCPUs (Intel Xeon).", "phonopy, phonon density of states from given force constants (19 atoms): 11 s on 4 vCPUs (Intel Xeon).", "phonopy, phonon dispersion from given force constants (19 atoms): 1 s on 4 vCPUs (Intel Xeon).", "Together these used 13 vCPU-hours."]}}